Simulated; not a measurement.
{"formula": "Sr4ScTi3O12", "space_group": "Im-3m", "property": "optical response and colour of a metal", "method": {"name": "r²SCAN", "program": "dft", "known_error": "In our tests on 21 metals, its reflectance near 633 nm missed the measured one by 4 percentage points in the median, but by 19 to 28 in copper, TiN and AuAl₂, and in an earlier test by 38 in VN."}, "notes": ["The spectrum is that of independent particles, without local fields or spin–orbit coupling. The free electrons' damping isn't calculated, but taken as 0.1 eV. The transitions between bands are smeared by 0.1 eV, and their lifetimes, which would smooth peaks and dips, are left out.", "A reflectance is a flat surface's at normal incidence, and the colour is that of its mirror reflection in daylight. They and ε are means over polarisations. The film is free-standing and has that mean ε, and the sunlight is AM1.5G. The sphere is far smaller than the wavelength, and a value for a range is a mean over photon energy.", "These are the figures of the magnetic order that is given, and can change much with that order. The plasma energy and colour can be far off if the moments are false.", "The lowest plasmon is taken as the first energy at which ε₁ rises through zero with an ε₂ under 2, or under 5 if that zero is sharp. The strongest peak of energy loss can lie far higher.", "The remaining notes are on the crystal's structure and ground state.", "Without a U, r²SCAN can turn an insulating oxide or halide with moments into a metal.", "r²SCAN can give a metal moments that are too large, or that the real one lacks, and can choose the wrong order."], "caution": "The crystal's structure or ground state is in some doubt; see the notes after the results.", "structure": {"cell": {"a": 7.911}, "sites": [["Sr", "8c", 0.25, 0.25, 0.25], ["Sc", "2a", 0, 0, 0], ["Ti", "6b", 0, 0.5, 0.5], ["O", "12d", 0.25, 0, 0.5], ["O", "12e", 0.2595, 0, 0]], "relaxed_in": "r²SCAN", "starting_structure": "a calculated one from the Alexandria database"}, "values": {"unscreened_plasma_energy_of_free_electrons_eV": 1.64, "lowest_plasmon_eV": 0.84, "interband_onset_eV": null, "width_of_clear_window_above_plasmon_eV": 2.51, "reflectance_percent": {"450 nm": 17, "550 nm": 14, "633 nm": 13, "650 nm": 12}, "permittivity_at_633_nm": {"ε1": 4.4, "ε2": 0.05}, "interband_ε2": {"0.5 eV": 1.6, "0.75 eV": 0.43, "1 eV": 0.18, "1.25 eV": 0.07, "1.5 eV": 0.05, "2 eV": 0.01, "3 eV": 0.09, "5 eV": 4.8}, "colour_CIELAB": {"L*": 44, "a*": 0, "b*": -6, "C*": 6}, "sunlight_absorbed_by_an_opaque_piece_percent": 84, "daylight_through_a_10_nm_film_percent": 95, "absorption_of_a_small_sphere_in_water_um2_per_um3": {"400 to 700 nm": 0.18, "700 to 1350 nm": 0.82}, "mean_interband_ε2_from_800_to_2500_nm": 0.32}, "ground_state": {"method": "r²SCAN", "program": "dft", "energy_above_hull_meV_per_atom": 31, "magnetic_order": "ferromagnetic", "kind_of_order_is_decided_in_this_method": false}, "notes_on_the_results": {"notes": ["With the transitions between bands, the lowest plasmon lies at 0.84 eV, where the mean ε₁ rises through zero and ε₂, with the free electrons' part, is 0.74.", "Up to 8 eV, the mean ε₂ of the transitions between bands has a local peak of 6.4 at 4.6 eV. It is already over 1 at 0.3 eV, the lowest energy that is looked at, so no onset is given. But it falls under 1 higher up. Counting only energies below 5 eV, it stays there longest from 0.58 eV, and that stretch ends at 3.36 eV. It stays under 1 from the plasmon up to 3.36 eV, which is a clear window of 2.51 eV.", "Between 0.5 and 5 eV, a small sphere of it in water absorbs with its most prominent peak at 0.66 eV, where its cross-section for each volume is 43 μm² per μm³ and ε is −3.2 + 1.6i. The sphere's plasmon needs ε₁ near −3.5 and a small ε₂.", "The remaining notes are on the crystal's structure and ground state.", "The magnetic order is undecided, since the lowest states are too close to rank with confidence.", "The ground state's Fermi level lies about 0.3 eV below a gap of about 2.6 eV, with 1 hole between them for every 20 atoms. A functional without exact exchange, or a high symmetry, can spread out a carrier that the real crystal traps."]}, "run_times": {"this_property": ["r²SCAN single point with independent-particle optics (20 atoms, 8×8×8 k-mesh, 199 bands, k·p interpolation between the k-points, spin-polarised): 52 s on 16 vCPUs (AMD EPYC)."]}}